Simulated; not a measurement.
{"formula": "YNi4As2", "space_group": "P4_2/mnm", "property": "Bader charges", "method": {"name": "r²SCAN, with Bader's analysis of the density", "program": "our DFT code", "known_error": "In our tests on over 100 crystals, our DFT code's and VASP's mean charges of an element differed by 0.01 e in the median, and by about 0.3 e at most, in perchlorates, where our DFT code's match a calculation with all the electrons."}, "notes": ["A Bader charge is not an oxidation state: in a salt it's usually smaller, and in an alloy it also counts how the atoms share the space.", "Our own script averages the atoms' charges, and gives any maximum of the density on a bond between two like atoms of a non-metal or metalloid to those atoms.", "Electrons between the atoms, as in an electride, count as an atom's unless the density has a maximum there."], "values": {"mean_charges_e": {"Y": 1.72, "Ni": -0.05, "As": -0.75}, "mean_basin_volumes_Å3": {"Y": 14.0, "Ni": 12.0, "As": 17.6}}, "structure": {"cell": {"a": 7.217, "c": 3.729}, "sites": [["Y", "2a", 0, 0, 0], ["Ni", "8i", 0.1539, 0.5872, 0], ["As", "4f", 0.2812, 0.2812, 0]], "relaxed_in": "r²SCAN", "starting_structure": "a calculated one from the Materials Project"}, "ground_state": {"method": "r²SCAN", "program": "our DFT code", "energy_above_hull_meV_per_atom": 9, "magnetic_order": "none"}, "run_times": {"this_property": ["Our DFT code, r²SCAN single point with Bader charges (14 atoms, 448 k-points): 32 s on 4 vCPUs (AMD EPYC)."]}}